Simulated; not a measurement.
{"formula": "Hg4OF6", "space_group": "P6_3mc", "property": "relaxed structure and formation energy", "method": {"name": "r²SCAN", "program": "our DFT code", "known_error": "On oxides and halides in our tests, it missed measured formation enthalpies by 0.07 eV per atom and volumes by 1% on average. Its competing phases and elements may have used one too. Put on one zero, their energies agreed within 0.13 meV per atom in nine of ten, but about one magnetic run in fifty ended in another state."}, "notes": ["A learned potential took the relaxation's first steps, and DFT finished it. No distortion of lower symmetry was looked for, except any that an order of spins or orbitals brings, so the crystal may be unstable against one.", "The values with spin–orbit coupling rest on a further run, with no atom moved. All the others leave it out. In our tests on six compounds, our DFT code and VASP differed by 0.01 eV per atom on average in the coupling's effect on the formation energy.", "The hull is built from a list of measured and predicted phases of these elements, in the same method. Most of those were relaxed by a learned potential and then loosely by DFT, which in a few left the potential's cell as it was.", "A label such as Hg1 counts that element's sites, in the structure's order.", "The formation energy is relative to solid Hg, O₂ molecules and F₂ molecules.", "With spin–orbit coupling a gap in r²SCAN is usually too narrow, so it needn't be nearer the real one than the gap without."], "caution": "Some of these results are doubtful; see the notes after them.", "structure": {"cell": {"a": 7.768, "c": 6.041}, "sites": [["Hg", "2b", "1/3", "2/3", 0], ["Hg", "6c", 0.1823, 0.8177, 0.474], ["O", "2b", "1/3", "2/3", 0.349], ["F", "6c", 0.1269, 0.8731, 0.0764], ["F", "6c", 0.4613, 0.5387, 0.7495]], "relaxed_in": "r²SCAN", "before_relaxation": {"source": "a measured one from the Crystallography Open Database", "space_group": "P6_3mc", "cell": {"a": 7.746, "c": 6.008}, "sites": [["Hg", "2b", "1/3", "2/3", 0], ["Hg", "6c", 0.1807, 0.8193, 0.4819], ["O", "2b", "1/3", "2/3", 0.3619], ["F", "6c", 0.134, 0.866, 0.0789], ["F", "6c", 0.451, 0.549, 0.7619]]}}, "values": {"formation_energy_eV_per_atom": -1.404, "energy_above_hull_meV_per_atom": 0, "cohesive_energy_eV_per_atom": 2.31, "band_gap_eV": 0.66, "gap_is_direct": true, "least_direct_gap_eV": 0.66, "density_g_per_cm3": 9.81, "volume_Å3_per_atom": 14.35, "magnetic_order": "none", "formation_energy_with_spin_orbit_eV_per_atom": -1.387, "band_gap_with_spin_orbit_eV": 0.51, "least_direct_gap_with_spin_orbit_eV": 0.51, "dimensions_of_bonding": 3, "is_polar": true, "nearest_neighbours_Å": {"Hg–O": 2.11, "Hg–F": 2.26}, "neighbours": {"Hg1": "1 O at 2.11 Å and 3 F at 2.29 Å [HgOF₃, with angles of 81 and 131°]", "Hg2": "1 O at 2.17 Å and 5 F (2 at 2.26, 1 at 2.51 and 2 at 2.52 Å) [2 more F at 2.83 Å]", "O": "4 Hg (1 at 2.11 and 3 at 2.17 Å)", "F1": "3 Hg (2 at 2.26 and 1 at 2.51 Å)", "F2": "3 Hg (1 at 2.29 and 2 at 2.52 Å)"}, "shortest_distances_of_other_pairs_Å": {"Hg–Hg": 3.51}, "lowest_mixture_of_other_formulas": [{"formula": "HgF2", "space_group": "Fm-3m", "share_of_atoms": 0.545, "formation_energy_eV_per_atom": -1.614, "structure_is_from": "the Materials Project"}, {"formula": "Hg2OF2", "space_group": "Cmcm", "share_of_atoms": 0.455, "formation_energy_eV_per_atom": -1.152, "structure_is_from": "our own calculations"}], "energy_above_that_mixture_meV_per_atom": -1}, "measured": ["Measured at an unlisted temperature: a = 7.746 Å and c = 6.008 Å (Müller et al., Zeitschrift für anorganische und allgemeine Chemie 630, 1123, 2004; COD 1529148). The relaxed volume is 1.1% larger. In the measured cell, the relaxed fractional coordinates put every atom within 0.15 Å of its measured place. One Hg atom's 3 nearest F in the measured crystal lie at a mean of 2.13 Å, and in the relaxed one the same atoms lie at a mean of 2.29 Å. One Hg atom's nearest O in the measured crystal lies at 2.17 Å, and in the relaxed one those two lie 2.11 Å apart. Either the calculation or the measurement may be at fault, since published coordinates are often much less sure than the cell.", "Measured: volume 14.19 Å³/atom (diffraction)."], "notes_on_the_results": {"notes": ["With a gap as narrow as this crystal's, r²SCAN can put the wrong valley lowest, as it does in Ge.", "Through its 1 O and 3 F, Hg1 shares edges with 3 Hg, and corners with 3 Hg (Hg–O–Hg 110°). Through its 1 O and 5 F, Hg2 shares edges with 3 Hg, and corners with 7 Hg (Hg–O/F–Hg 109 to 139°).", "Another structure of this formula, one built by analogy with a form of Cd₄OF₆, in space group P4_2/nmc, lies 3 meV per atom above the crystal, which counts as a tie, and its volume is about 6% larger.", "The relaxed crystal is itself among the listed phases, one from the Materials Project, and the Materials Project or the COD lists a sample in its space group.", "No moments survive from a start with parallel spins.", "The band gap is direct, at Γ.", "At its size, the gap in r²SCAN is typically 20 to 40% too narrow, by our tests, and can be under half the real one."]}, "run_times": {"relaxation_and_ground_state": ["Our DFT code, r²SCAN single point, 3 runs (22 atoms): from 21 s (4×4×4 k-mesh) to 31 s (6×6×6 k-mesh) on 4 vCPUs (AMD EPYC), summing to 78 s.", "Our DFT code, r²SCAN relaxation, 2 runs (22 atoms): 14 s (150 k-points, 2 steps) and 17 s (80 k-points, 6 steps) on 16 vCPUs (AMD EPYC).", "Our DFT code, r²SCAN single point with band energies (22 atoms, 80 k-points, bands at 64 k-points): 28 s on 16 vCPUs (AMD EPYC).", "Our DFT code, r²SCAN single point with band energies (22 atoms, 80 k-points, bands at 3 k-points): 22 s on 4 vCPUs (AMD EPYC).", "Our DFT code, r²SCAN+SOC single point with band energies, 2 runs (22 atoms, 4×4×4 k-mesh): 36 s (with a search for the band edges over many further k-points) and 40 s (bands at 7 k-points) on 16 vCPUs (AMD EPYC).", "Together these used 43 vCPU-minutes."]}}